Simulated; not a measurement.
{"formula": "Ca3AuGa3Sn2", "space_group": "P-62m", "property": "Bader charges", "method": {"name": "r²SCAN, with Bader's analysis of the density", "program": "our DFT code", "known_error": "In our tests on over 100 crystals, our DFT code's and VASP's mean charges of an element differed by 0.01 e in the median, and by about 0.3 e at most, in perchlorates, where our DFT code's match a calculation with all the electrons."}, "notes": ["A Bader charge is not an oxidation state: in a salt it's usually smaller, and in an alloy it also counts how the atoms share the space.", "Our own script averages the atoms' charges, and gives any maximum of the density on a bond between two like atoms of a non-metal or metalloid to those atoms.", "Electrons between the atoms, as in an electride, count as an atom's unless the density has a maximum there.", "The values leave out spin–orbit coupling."], "structure": {"cell": {"a": 7.323, "c": 4.501}, "sites": [["Ca", "3f", 0.4084, 0, 0], ["Au", "1a", 0, 0, 0], ["Ga", "3g", 0.77, 0, 0.5], ["Sn", "2d", "1/3", "2/3", 0.5]], "relaxed_in": "r²SCAN", "starting_structure": "a calculated one from the Alexandria database"}, "values": {"mean_charges_e": {"Ca": 1.36, "Au": -1.28, "Ga": -0.1, "Sn": -1.25}, "mean_basin_volumes_Å3": {"Ca": 14.3, "Au": 28.7, "Ga": 21.8, "Sn": 36.0}}, "ground_state": {"method": "r²SCAN", "program": "our DFT code", "energy_above_hull_meV_per_atom": 64, "magnetic_order": "none"}, "run_times": {"this_property": ["Our DFT code, r²SCAN single point with Bader charges (9 atoms, 539 k-points): 30 s on 4 vCPUs (AMD EPYC)."]}}